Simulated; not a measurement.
{"material": "amorphous SiO₂/largely crystalline HfO₂ with an oxide layer of 50% Ba and 50% La, at 3.6×10¹⁴ cations/cm²", "family": "thinner and thicker dipole layers between amorphous silica and largely crystalline hafnia", "design": {"dopant": "La", "codopant": "Ba", "share": 50, "cations": 4}, "added_cations_1e14_per_cm2": {"Ba": 1.81, "La": 1.81}, "method": "Learned potentials made this structure. NEP89 quenched the two films, and PET-MAD relaxed them, and then, with every mass set to 25 u, melted the middle of the stack at 5000 K, held it at 3200 K for 4.5 ps, cooled it to 1400 K in 9 ps and then to 100 K, and relaxed it. r²SCAN at 500 eV (PAW, Γ point, dipole correction) then relaxed it for up to 12 steps, towards 0.12 eV/Å. Atoms tagged 0 stayed where the potentials put them, and those tagged 2 moved as one body. The undoped stacks' and crystalline oxides' values were calculated beforehand in the DFT code, with the same PAW files. A threshold shift is the vacuum step of a blank, which is the same stack with a layer of HfO₂, less this stack's. The blank's layer has as many cations as this one. What HSE06 adds to the blank is taken from a blank with eight. No cell was tested for whether bonds still join the silica to the hafnia.", "check_against_measurements": "At this dose the method failed its check. With La, Al and Y, mean shifts from the blank were 0.165 V off, where predicting no shift gives 0.166, though the three came out in the measured order. From the stack with no layer, which wasn't the check's zero, they were 0.05 V off. The measured values were interpolated or scaled from other doses, and the other elements and quantities are unchecked at this one. No measured shift was compared for Ba. Measured with La alone, in other stacks: −55 mV for each 10¹⁴/cm² (Suarez-Segovia et al., IEEE Electron Device Letters), and −0.35 V from a cap of unknown dose (Sato et al., VLSI Symposium 2008).", "limits": "There is no silicon channel, gate metal or fixed charge, and the layer was put at the interface by hand. The potentials have no explicit long-range electrostatics. PET-MAD's energies favour large dipoles more than r²SCAN's do, so it probably exaggerates differences between layers. The slab's free faces can set its gap. The melt's height is fixed by an assumed volume for each oxide, which the added thickness mostly repeats.", "note": "This is one small glass. Its step scatters from glass to glass by 0.6 to 1.2 V, depending on the layer, so only the mean of many is a prediction. A state's shares are as the DFT code divides it among the atoms, and another division would give other shares.", "zero_of_the_shifts": "The blank only adds HfO₂ to HfO₂, which should shift nothing, yet its vacuum step lies 0.21 ± 0.05 V from that of the stack with no layer, for an unknown cause. So the zero of these shifts is unsure by about that much, and those from the blank were mostly more negative than the measured ones.", "threshold_shift_of_all_cells_V": {"mean": -0.642, "standard_error": 0.069, "cells": 128, "mean_from_the_stack_with_no_layer": -0.429}, "r2SCAN": {"vacuum_step_hafnia_less_silica_eV": -0.314, "slab_gap_eV": 4.163, "highest_filled_state_shares": {"Si": 0.0, "O": 0.95, "Hf": 0.05, "La": 0.0, "Ba": 0.0}, "lowest_empty_state_shares": {"Si": 0.07, "O": 0.46, "Hf": 0.25, "La": 0.21, "Ba": 0.01}, "threshold_shift_V": -1.272, "largest_force_left_eV_per_angstrom": 0.111, "dopants": {"Ba": {"effective_coordination_number": 5.85, "oxygen_bond_angstrom": 2.706, "share_of_its_oxygens_on_Si": 0.58, "share_of_its_oxygens_on_Hf": 0.58}, "La": {"effective_coordination_number": 4.1, "oxygen_bond_angstrom": 2.363, "share_of_its_oxygens_on_Si": 0.11, "share_of_its_oxygens_on_Hf": 1.0}}, "Si_O_Si_bridges": 44, "oxygens_on_one_Si": 8, "O_O_bonds": 0}, "structure_from_the_learned_potentials": {"cell_angstrom": [10.5, 10.5, 28.0], "elements": "Si Si Si Si O Si O O O O O O O O Si O Si O O O O Si Si O Si O Si Si O Si O Si O O Si O O Si Si O Si O O O Si O Si O O O O O O O O Si O O O Si O O O O O O Si O O O Si O O O O Hf Hf Hf O O Hf O Hf O Hf O O Hf O O Hf Hf O O Hf Hf O O Hf Hf O O O O Hf O O Hf O Hf O O Hf O O O O O O O Hf O O O O Hf Hf O O O O O Hf Hf O O O O O O O O Hf Hf La O Ba Ba O O La O O", "tags": "101101010100101010011001100100000010100100011100110111110010110101011110122222222111122111122121111111221112212121212212111211212211122212122222111111111", "positions_angstrom": [[6.103, 0.348, 13.113], [0.029, 0.477, 6.362], [4.964, 1.694, 10.77], [1.338, 1.011, 9.992], [0.359, 4.674, 5.723], [9.554, 2.735, 11.22], [9.82, 3.483, 7.745], [8.911, 1.343, 11.814], [0.684, 6.24, 7.933], [6.906, 10.089, 11.909], [0.181, 1.954, 5.711], [3.672, 9.9, 8.014], [9.716, 7.602, 10.187], [10.15, 7.222, 5.734], [4.886, 3.727, 9.618], [7.643, 7.976, 5.812], [10.28, 6.298, 9.325], [6.54, 6.491, 7.61], [8.519, 3.264, 5.442], [5.119, 0.404, 9.78], [10.227, 6.875, 12.697], [5.299, 6.483, 8.622], [2.772, 0.63, 7.413], [0.431, 4.078, 14.935], [8.428, 10.384, 11.449], [7.267, 3.893, 7.664], [9.726, 9.904, 8.883], [1.895, 4.344, 14.253], [4.418, 3.445, 8.114], [9.18, 8.419, 6.239], [9.658, 9.838, 5.563], [4.358, 3.107, 6.543], [4.987, 6.878, 5.531], [2.139, 1.494, 8.641], [1.161, 6.476, 11.994], [1.559, 10.446, 6.571], [2.71, 9.887, 13.505], [0.732, 6.16, 6.303], [6.57, 6.749, 6.022], [5.237, 8.038, 9.226], [3.713, 6.039, 6.194], [9.44, 8.628, 7.858], [3.912, 6.239, 7.798], [6.088, 2.763, 10.191], [4.432, 9.472, 9.426], [2.466, 2.921, 13.766], [8.556, 4.02, 8.619], [9.779, 0.637, 7.807], [4.964, 1.216, 12.299], [7.722, 7.043, 12.051], [2.232, 6.563, 5.801], [0.432, 2.225, 10.474], [5.269, 5.333, 9.8], [9.333, 9.239, 12.186], [8.589, 3.224, 9.994], [9.133, 7.674, 11.727], [7.074, 5.351, 5.371], [8.817, 5.601, 8.942], [9.684, 3.806, 12.353], [9.993, 3.36, 6.134], [0.876, 5.819, 10.51], [2.162, 0.433, 11.274], [3.708, 4.437, 5.846], [0.621, 10.05, 9.655], [3.584, 1.677, 6.454], [1.923, 5.487, 13.034], [7.146, 3.866, 6.04], [3.787, 2.864, 10.531], [3.792, 9.08, 10.913], [8.462, 10.105, 9.855], [2.546, 9.488, 11.946], [5.812, 2.971, 5.81], [1.726, 2.056, 16.527], [0.704, 6.67, 22.576], [7.708, 6.67, 22.569], [4.208, 0.051, 21.098], [5.957, 2.716, 22.199], [7.707, 0.053, 21.1], [5.957, 4.186, 20.806], [9.459, 6.715, 20.613], [9.456, 2.715, 22.205], [9.254, 0.546, 16.75], [4.759, 5.675, 15.902], [7.663, 5.468, 19.016], [7.6, 9.548, 17.233], [5.958, 6.714, 20.613], [9.458, 4.187, 20.815], [6.172, 6.84, 18.418], [1.885, 7.958, 11.927], [2.885, 10.157, 16.432], [10.113, 2.338, 15.68], [7.708, 5.301, 21.096], [7.703, 3.863, 22.626], [0.661, 5.504, 18.981], [0.707, 5.303, 21.101], [6.043, 2.556, 15.205], [9.965, 3.093, 17.59], [6.634, 5.855, 16.689], [2.475, 1.168, 14.687], [2.586, 0.878, 18.164], [6.133, 0.517, 16.782], [7.651, 2.667, 18.721], [2.454, 1.467, 20.616], [2.456, 9.439, 20.815], [9.352, 1.444, 18.585], [0.729, 0.541, 18.927], [7.89, 7.968, 18.476], [0.705, 0.053, 21.102], [5.959, 1.464, 20.616], [4.707, 9.506, 15.829], [2.453, 6.718, 20.618], [7.02, 1.355, 13.928], [4.207, 5.302, 21.097], [10.461, 8.27, 17.395], [4.209, 6.668, 22.571], [0.418, 0.863, 14.578], [9.456, 9.438, 20.81], [4.208, 3.861, 22.624], [3.737, 2.545, 18.312], [5.958, 9.436, 20.809], [5.744, 1.724, 18.463], [5.716, 8.546, 17.311], [4.508, 7.485, 15.167], [0.706, 1.421, 22.576], [4.442, 1.328, 15.083], [7.909, 4.201, 17.392], [2.457, 2.715, 22.202], [7.716, 0.19, 18.981], [7.706, 9.112, 22.626], [0.704, 9.113, 22.627], [9.267, 5.628, 16.841], [8.173, 3.123, 15.575], [9.658, 6.794, 18.366], [2.456, 7.966, 22.203], [4.208, 9.11, 22.625], [0.707, 3.864, 22.629], [8.222, 8.823, 15.52], [7.707, 1.421, 22.575], [4.324, 5.84, 17.95], [4.206, 1.419, 22.57], [2.457, 4.188, 20.812], [9.456, 1.466, 20.619], [5.957, 7.964, 22.199], [9.456, 7.965, 22.199], [2.12, 4.296, 17.777], [5.605, 4.398, 14.527], [5.327, 7.425, 12.514], [8.55, 5.251, 14.012], [5.917, 3.3, 17.072], [2.831, 4.921, 15.506], [10.345, 9.161, 15.381], [4.314, 0.166, 18.95], [5.514, 9.615, 13.966]]}, "structure_after_r2SCAN": {"cell_angstrom": [10.5, 10.5, 28.0], "elements": "Si Si Si Si O Si O O O O O O O O Si O Si O O O O Si Si O Si O Si Si O Si O Si O O Si O O Si Si O Si O O O Si O Si O O O O O O O O Si O O O Si O O O O O O Si O O O Si O O O O Hf Hf Hf O O Hf O Hf O Hf O O Hf O O Hf Hf O O Hf Hf O O Hf Hf O O O O Hf O O Hf O Hf O O Hf O O O O O O O Hf O O O O Hf Hf O O O O O Hf Hf O O O O O O O O Hf Hf La O Ba Ba O O La O O", "tags": "101101010100101010011001100100000010100100011100110111110010110101011110122222222111122111122121111111221112212121212212111211212211122212122222111111111", "positions_angstrom": [[6.058, 0.185, 12.997], [0.029, 0.477, 6.362], [4.97, 1.687, 10.735], [1.336, 0.996, 9.99], [0.359, 4.674, 5.723], [9.524, 2.713, 11.215], [9.82, 3.483, 7.745], [8.839, 1.334, 11.781], [0.684, 6.24, 7.933], [6.857, 9.996, 11.757], [0.181, 1.954, 5.711], [3.672, 9.9, 8.014], [9.748, 7.618, 10.152], [10.15, 7.222, 5.734], [4.886, 3.724, 9.614], [7.643, 7.976, 5.812], [10.272, 6.293, 9.308], [6.54, 6.491, 7.61], [8.519, 3.264, 5.442], [5.131, 0.42, 9.722], [10.236, 6.906, 12.662], [5.299, 6.483, 8.622], [2.772, 0.63, 7.413], [0.415, 3.977, 14.784], [8.385, 10.369, 11.406], [7.267, 3.893, 7.664], [9.726, 9.904, 8.883], [1.86, 4.23, 14.078], [4.418, 3.445, 8.114], [9.18, 8.419, 6.239], [9.658, 9.838, 5.563], [4.358, 3.107, 6.543], [4.987, 6.878, 5.531], [2.139, 1.494, 8.641], [1.134, 6.441, 11.929], [1.559, 10.446, 6.571], [2.678, 9.74, 13.437], [0.732, 6.16, 6.303], [6.57, 6.749, 6.022], [5.26, 8.04, 9.196], [3.713, 6.039, 6.194], [9.44, 8.628, 7.858], [3.912, 6.239, 7.798], [6.095, 2.768, 10.177], [4.462, 9.475, 9.404], [2.425, 2.834, 13.53], [8.556, 4.02, 8.619], [9.779, 0.637, 7.807], [4.958, 1.158, 12.24], [7.726, 7.015, 11.942], [2.232, 6.563, 5.801], [0.403, 2.181, 10.478], [5.26, 5.333, 9.799], [9.311, 9.239, 12.142], [8.579, 3.206, 9.974], [9.128, 7.677, 11.678], [7.074, 5.351, 5.371], [8.817, 5.601, 8.942], [9.67, 3.78, 12.345], [9.993, 3.36, 6.134], [0.82, 5.748, 10.476], [2.184, 0.396, 11.243], [3.708, 4.437, 5.846], [0.628, 10.034, 9.637], [3.584, 1.677, 6.454], [1.909, 5.442, 12.934], [7.146, 3.866, 6.04], [3.794, 2.865, 10.525], [3.822, 9.063, 10.87], [8.45, 10.11, 9.813], [2.547, 9.418, 11.868], [5.812, 2.971, 5.81], [1.667, 1.921, 16.308], [0.643, 6.459, 22.268], [7.647, 6.459, 22.26], [4.146, -0.16, 20.79], [5.895, 2.505, 21.89], [7.646, -0.158, 20.792], [5.896, 3.975, 20.498], [9.398, 6.504, 20.305], [9.395, 2.504, 21.897], [9.191, 0.364, 16.425], [4.721, 5.538, 15.664], [7.592, 5.278, 18.728], [7.56, 9.36, 16.872], [5.897, 6.503, 20.305], [9.396, 3.976, 20.506], [6.16, 6.684, 18.139], [1.888, 7.894, 11.769], [2.776, 10.023, 16.204], [10.023, 2.228, 15.392], [7.646, 5.09, 20.787], [7.642, 3.652, 22.318], [0.597, 5.274, 18.695], [0.646, 5.092, 20.793], [5.992, 2.477, 14.909], [9.844, 2.895, 17.315], [6.609, 5.692, 16.398], [2.427, 1.104, 14.513], [2.51, 0.706, 17.938], [6.06, 0.307, 16.511], [7.566, 2.441, 18.437], [2.392, 1.256, 20.308], [2.395, 9.228, 20.506], [9.274, 1.222, 18.283], [0.641, 0.326, 18.628], [7.903, 7.783, 18.108], [0.644, -0.158, 20.793], [5.898, 1.252, 20.307], [4.587, 9.35, 15.613], [2.392, 6.507, 20.309], [7.02, 1.118, 13.835], [4.146, 5.091, 20.789], [10.637, 7.963, 17.064], [4.147, 6.457, 22.263], [0.389, 0.786, 14.297], [9.395, 9.227, 20.501], [4.146, 3.65, 22.316], [3.703, 2.356, 18.064], [5.896, 9.225, 20.501], [5.673, 1.518, 18.165], [5.681, 8.352, 17.006], [4.391, 7.329, 14.928], [0.645, 1.21, 22.268], [4.392, 1.224, 14.873], [7.854, 4.001, 17.157], [2.396, 2.504, 21.893], [7.675, -0.048, 18.661], [7.644, 8.901, 22.318], [0.642, 8.902, 22.319], [9.221, 5.429, 16.589], [8.097, 3.023, 15.279], [9.666, 6.623, 18.059], [2.394, 7.755, 21.894], [4.146, 8.899, 22.317], [0.646, 3.652, 22.32], [8.292, 8.536, 15.241], [7.646, 1.21, 22.267], [4.314, 5.667, 17.703], [4.145, 1.208, 22.262], [2.396, 3.977, 20.504], [9.395, 1.256, 20.311], [5.896, 7.753, 21.89], [9.395, 7.754, 21.891], [2.126, 4.14, 17.551], [5.549, 4.313, 14.217], [5.289, 7.229, 12.376], [8.495, 5.328, 14.007], [5.849, 3.132, 16.78], [2.824, 4.761, 15.312], [10.43, 9.031, 15.111], [4.247, -0.047, 18.644], [5.441, 9.432, 13.782]]}, "run_times": ["melt and quench of 2 cells with the learned potential PET-MAD, 64 runs (153 atoms): 1,863 to 4,908 s each on 4 vCPUs (AMD EPYC, Intel Xeon).", "r²SCAN relaxation, 128 runs (153 atoms): 119 to 816 s each on 16 vCPUs (AMD EPYC, Intel Xeon).", "HSE06 single point, 4 runs (153 atoms): 329 to 444 s each on 16 vCPUs (AMD EPYC)."]}